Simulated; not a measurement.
{"series": "Crystals of Zr with 2 ligands bound by 1 Se, 2 ligands bound by 5 C", "what_changes": "the ligands, or the crystal's form", "about": "These values are gathered from the members' own records, and the series may have further members that aren't given here. A pair of members is compared in the methods that have both. The methods disagree on it if two put it in opposite orders, each by more than any stated margin, and it's otherwise too close to tell if one is within that margin. Signs are counted likewise. A percentage is null where the mean size is within the margin. Agreement between methods doesn't show that they're right.", "quantities": [{"quantity": "the static energy of sublimation, in kJ/mol", "methods_and_checks": ["Plane-wave PAW DFT in VASP 6.6.1, at 520 eV, without spin–orbit coupling. rev-vdW-DF2 relaxed the crystal, with its cell and in its starting symmetry unless a mode at Γ proved clearly unstable, and the free molecule. r²SCAN-D4, r²SCAN+rVV10 and, in all but the dearest crystals, PBE0-D4 are single points on those structures. The compound is taken to stay this crystal and to evaporate whole: melting, other crystal forms, the loss of a ligand and decomposition weren't calculated, so a value doesn't show that it can be sublimed. In a check against measurements, rev-vdW-DF2 met our marks for enthalpies and temperatures, but missed our mark for changes between like compounds. They're mostly halides, carbonyls, cyclopentadienyls and β-diketonates, with no amide or alkoxide. Some vibrations, single points and gases' shapes were redone after its first scores. On 69 measured crystals the enthalpy's mean error was 13% in rev-vdW-DF2, 13% in r²SCAN-D4, 19% in r²SCAN+rVV10 and 11% in PBE0-D4, with biases of +8%, +3%, +17% and +3%. Part of that is the measurements', as two of one compound differ by 13% on average, in the 39 that have several. In rev-vdW-DF2 the change between 92 like pairs was off by 14 kJ/mol (81% of its mean size), with the right sign in 40 of the 53 changes of 10 kJ/mol or more. On 29, the kelvins at which a measured pressure is reached were off by 8%, 12%, 8% and 12%, in that order of methods, and the pressures by a mean 1.0, 1.6, 1.0 and 1.7 powers of ten. For the 16 metal-organics, hypothetical packings included, log10 of the calculated pressure over the measured one averaged +1.2, +1.9, +0.1 and +2.4, and 9 M(acac)3's entropies of sublimation were 12 to 20% too high, which r²SCAN+rVV10's high enthalpies offset. Hypothetical packings were off by 24% in 25 enthalpies and 15% in 6 temperatures, in rev-vdW-DF2. The worst temperature, ZrBr4's, was off by -44%."], "members": [{"member": "Zr(C5H5)2(CH3Se)2 (C5H5 is c1cc[cH-]c1; CH3Se is C[Se-]) in P4_12_12, hypothetical, packed as its analogue in COD 4001226", "rev-vdW-DF2": 126.7, "r²SCAN-D4": 110.3, "r²SCAN+rVV10": 127.9, "PBE0-D4": 115.0}, {"member": "Zr(C4H9Se)2(C5H5)2 (C4H9Se is CC(C)(C)[Se-]; C5H5 is c1cc[cH-]c1) in P4_12_12, COD 4001229", "rev-vdW-DF2": 141.9, "r²SCAN-D4": 122.3, "r²SCAN+rVV10": 143.6, "PBE0-D4": 123.8}], "agreement": {"margin": 2.0, "all methods": {"on_each_member's_sign": {"agree": 2, "disagree": 0}, "on_each_pair's_order": {"agree": 1, "disagree": 0}}, "r²SCAN-D4 against rev-vdW-DF2": {"on_each_member's_sign": {"agree": 2, "disagree": 0}, "on_each_pair's_order": {"agree": 1, "disagree": 0}, "mean_difference": -18.0, "mean_absolute_difference_as_percent_of_the_mean_size": 13.4, "mean_absolute_difference_in_changes_between_members_as_percent_of_their_mean_size": 21.1}, "r²SCAN+rVV10 against rev-vdW-DF2": {"on_each_member's_sign": {"agree": 2, "disagree": 0}, "on_each_pair's_order": {"agree": 1, "disagree": 0}, "mean_difference": 1.45, "mean_absolute_difference_as_percent_of_the_mean_size": 1.1, "mean_absolute_difference_in_changes_between_members_as_percent_of_their_mean_size": 3.3}, "PBE0-D4 against rev-vdW-DF2": {"on_each_member's_sign": {"agree": 2, "disagree": 0}, "on_each_pair's_order": {"agree": 1, "disagree": 0}, "mean_difference": -14.9, "mean_absolute_difference_as_percent_of_the_mean_size": 11.1, "mean_absolute_difference_in_changes_between_members_as_percent_of_their_mean_size": 42.1}}}]}